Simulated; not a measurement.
{"material": "amorphous SiO₂/largely crystalline HfO₂ with an oxide layer of 75% Ga and 25% Be", "family": "dipole layers between amorphous silica and largely crystalline hafnia", "design": {"dopant": "Be", "codopant": "Ga", "share": 75}, "added_cations_1e14_per_cm2": {"Be": 1.81, "Ga": 5.44}, "method": "Learned potentials made this structure. NEP89 quenched the two films, and PET-MAD relaxed them, and then, with every mass set to 25 u, melted the middle of the stack at 5000 K, held it at 3200 K for 4.5 ps, cooled it to 1400 K in 9 ps and then to 100 K, and relaxed it. r²SCAN at 500 eV (PAW, Γ point, dipole correction) then relaxed it for up to 12 steps, towards 0.12 eV/Å. Atoms tagged 0 stayed where the potentials put them, and those tagged 2 moved as one body. The undoped stacks' and crystalline oxides' values were calculated beforehand in the DFT code, with the same PAW files. A threshold shift is the vacuum step of a blank, which is the same stack with a layer of HfO₂, less this stack's.", "check_against_measurements": "This method missed its check: for six elements, differences between mean shifts were 0.32 V off, where 0.25 was allowed and predicting no change gives 0.44. That supports a large change's direction, and not its size. The other quantities are unchecked. No measured shift was compared for Be. No measured shift was compared for Ga.", "limits": "There is no silicon channel, gate metal or fixed charge, and the layer was put at the interface by hand. The potentials have no explicit long-range electrostatics. PET-MAD's energies favour large dipoles more than r²SCAN's do, so it probably exaggerates differences between layers. The slab's free faces can set its gap. The melt's height is fixed by an assumed volume for each oxide, which the added thickness mostly repeats.", "note": "This is one small glass. Its step scatters from glass to glass by 0.6 to 1.2 V, depending on the layer, so only the mean of many is a prediction. A state's shares are as the DFT code divides it among the atoms, and another division would give other shares.", "zero_of_the_shifts": "The blank only adds HfO₂ to HfO₂, which should shift nothing, yet its vacuum step lies 0.26 ± 0.05 V from that of the stack with no layer, for an unknown cause. So the zero of these shifts is unsure by about that much, and those from the blank were mostly more negative than the measured ones.", "threshold_shift_of_all_cells_V": {"mean": 0.163, "standard_error": 0.08, "cells": 128, "mean_from_the_stack_with_no_layer": 0.428}, "r2SCAN": {"vacuum_step_hafnia_less_silica_eV": -2.788, "slab_gap_eV": 3.353, "highest_filled_state_shares": {"O": 0.94, "Si": 0.02, "Hf": 0.01, "Be": 0.02, "Ga": 0.0}, "lowest_empty_state_shares": {"O": 0.4, "Si": 0.0, "Hf": 0.6, "Be": 0.0, "Ga": 0.0}, "threshold_shift_V": 1.165, "largest_force_left_eV_per_angstrom": 0.101, "dopants": {"Be": {"effective_coordination_number": 3.33, "oxygen_bond_angstrom": 1.59, "share_of_its_oxygens_on_Si": 0.43, "share_of_its_oxygens_on_Hf": 0.43}, "Ga": {"effective_coordination_number": 3.92, "oxygen_bond_angstrom": 1.845, "share_of_its_oxygens_on_Si": 0.35, "share_of_its_oxygens_on_Hf": 0.6}}, "Si_O_Si_bridges": 43, "oxygens_on_one_Si": 10, "O_O_bonds": 0}, "structure_from_the_learned_potentials": {"cell_angstrom": [10.5, 10.5, 28.0], "elements": "O Si O Si O O O Si Si Si Si O O O O O O O Si O O O O O O O O Si Si O O O Si Si Si Si O O O O O Si O Si Si O O Si O O O Si Si Si O O Si O O O O O O O O O O Si Si O O Si O O O O Hf O Hf O Hf O O O O O O O Hf O O O O Hf O Hf Hf Hf Hf Hf O O O O O O O O Hf Hf O O O O O O O O Hf Hf O O Hf O Hf O O Hf O Hf O Hf O O Hf O Hf O Hf Hf O Hf O O O O O Be O Ga Ga O O Ga Ga O O Ga O Be O Ga O", "tags": "1110001101110111100011001101110100101100111100011110000000010000010000011221121111111212211212212211222212111121112221121222222221121121221211221111111111111111111", "positions_angstrom": [[6.883, 6.512, 12.861], [4.365, 4.292, 15.168], [6.626, 2.852, 9.694], [8.991, 2.382, 6.253], [5.299, 9.043, 7.152], [9.316, 6.219, 5.167], [7.619, 2.752, 15.426], [7.739, 0.474, 11.755], [4.609, 7.704, 7.735], [1.815, 3.243, 10.975], [6.941, 4.156, 10.634], [1.845, 9.986, 9.929], [9.418, 9.768, 7.514], [4.978, 2.873, 14.778], [7.036, 5.451, 9.64], [3.054, 6.535, 18.314], [4.023, 5.476, 9.48], [3.86, 3.095, 8.04], [1.38, 1.75, 6.612], [6.755, 5.609, 5.159], [2.419, 3.859, 12.345], [4.592, 7.886, 9.339], [10.026, 8.776, 5.166], [5.055, 3.831, 5.9], [5.781, 4.363, 11.76], [8.193, 0.931, 10.234], [8.08, 2.36, 7.607], [3.805, 6.86, 10.318], [9.825, 4.703, 11.026], [2.291, 7.44, 10.535], [10.437, 7.407, 7.365], [8.347, 4.148, 11.442], [5.292, 5.45, 5.833], [2.692, 6.386, 6.184], [2.564, 0.786, 9.33], [8.342, 5.941, 8.793], [4.47, 6.629, 11.755], [9.654, 5.344, 9.524], [0.071, 2.704, 6.525], [8.96, 0.892, 5.548], [1.978, 4.111, 9.616], [10.109, 9.339, 13.186], [10.434, 5.889, 11.894], [1.235, 8.68, 10.621], [9.948, 10.167, 6.016], [8.339, 5.241, 7.352], [8.464, 3.611, 5.334], [7.42, 1.618, 8.957], [10.474, 10.239, 14.471], [0.017, 4.765, 17.083], [4.94, 4.837, 16.667], [4.161, 2.634, 6.518], [5.199, 0.071, 7.667], [8.218, 5.172, 5.733], [0.951, 0.298, 6.014], [2.693, 2.35, 5.846], [10.4, 7.28, 5.734], [2.547, 5.174, 7.277], [3.906, 0.121, 8.645], [10.357, 8.458, 9.789], [8.208, 7.57, 8.634], [5.4, 6.366, 7.2], [3.919, 6.022, 5.15], [6.625, 0.3, 8.375], [1.715, 1.569, 8.175], [2.565, 1.825, 10.601], [4.995, 1.237, 6.541], [9.597, 8.398, 8.364], [3.162, 4.442, 8.605], [3.12, 7.67, 7.078], [1.366, 6.71, 5.332], [5.503, 5.727, 12.614], [0.273, 0.674, 16.925], [1.868, 9.678, 22.846], [1.869, 6.18, 22.85], [0.594, 7.721, 17.378], [4.214, 4.629, 18.566], [1.866, 2.678, 22.846], [6.676, 9.646, 16.493], [8.262, 6.209, 18.843], [4.217, 0.838, 18.653], [2.415, 8.988, 15.655], [0.303, 2.654, 19.148], [7.024, 8.516, 14.79], [5.533, 0.86, 17.182], [4.273, 4.431, 20.837], [0.312, 2.531, 15.244], [9.523, 4.436, 20.836], [3.019, 7.929, 22.422], [5.464, 9.702, 19.233], [10.416, 9.702, 19.094], [9.526, 7.928, 20.837], [0.907, 8.987, 12.221], [3.016, 0.929, 22.419], [6.794, 0.931, 21.033], [1.178, 2.753, 17.15], [0.433, 9.678, 21.317], [5.684, 6.18, 21.321], [4.364, 8.009, 18.724], [9.55, 7.8, 18.698], [9.52, 0.935, 20.834], [1.548, 4.431, 21.032], [9.559, 9.682, 22.785], [9.557, 2.683, 22.786], [7.977, 0.446, 17.46], [9.561, 6.18, 22.792], [8.009, 2.488, 19.251], [0.202, 6.074, 19.27], [1.499, 9.545, 17.21], [9.132, 4.289, 18.772], [6.798, 4.432, 21.031], [5.516, 6.202, 19.092], [7.366, 4.366, 17.628], [4.221, 8.749, 13.421], [4.269, 0.93, 20.836], [7.12, 6.18, 22.85], [4.31, 9.681, 22.794], [8.047, 5.858, 15.585], [7.006, 2.353, 17.425], [8.265, 0.931, 22.418], [2.989, 9.515, 18.546], [4.31, 6.178, 22.79], [8.269, 7.929, 22.421], [1.553, 7.93, 21.03], [3.016, 4.428, 22.42], [7.117, 2.682, 22.848], [6.8, 7.929, 21.032], [5.68, 2.681, 21.32], [7.119, 9.679, 22.847], [9.475, 1.069, 18.677], [2.356, 4.179, 18.06], [5.681, 9.679, 21.321], [8.057, 8.214, 17.376], [6.156, 0.245, 14.793], [0.43, 2.681, 21.317], [2.723, 4.217, 15.298], [8.267, 4.431, 22.42], [1.544, 0.93, 21.03], [9.272, 4.023, 15.508], [0.432, 6.181, 21.321], [5.154, 2.767, 18.93], [6.945, 6.369, 17.295], [4.275, 7.936, 20.839], [4.307, 2.68, 22.789], [4.763, 5.421, 14.054], [9.301, 2.748, 17.262], [1.739, 6.654, 13.779], [0.132, 6.463, 13.294], [9.643, 7.781, 13.667], [5.872, 9.392, 13.48], [2.788, 8.074, 14.126], [2.641, 1.447, 17.593], [10.418, 5.0, 14.221], [6.449, 1.978, 14.177], [1.761, 4.734, 13.782], [5.512, 7.989, 17.064], [9.017, 10.121, 12.325], [7.973, 7.088, 14.165], [7.384, 1.786, 12.652], [0.049, 0.981, 15.318], [0.192, 3.303, 11.106], [1.38, 5.932, 17.825], [6.49, 9.942, 11.878]]}, "structure_after_r2SCAN": {"cell_angstrom": [10.5, 10.5, 28.0], "elements": "O Si O Si O O O Si Si Si Si O O O O O O O Si O O O O O O O O Si Si O O O Si Si Si Si O O O O O Si O Si Si O O Si O O O Si Si Si O O Si O O O O O O O O O O Si Si O O Si O O O O Hf O Hf O Hf O O O O O O O Hf O O O O Hf O Hf Hf Hf Hf Hf O O O O O O O O Hf Hf O O O O O O O O Hf Hf O O Hf O Hf O O Hf O Hf O Hf O O Hf O Hf O Hf Hf O Hf O O O O O Be O Ga Ga O O Ga Ga O O Ga O Be O Ga O", "tags": "1110001101110111100011001101110100101100111100011110000000010000010000011221121111111212211212212211222212111121112221121222222221121121221211221111111111111111111", "positions_angstrom": [[6.824, 6.475, 12.659], [4.35, 4.0, 14.875], [6.73, 2.754, 9.736], [8.991, 2.382, 6.253], [5.299, 9.043, 7.152], [9.316, 6.219, 5.167], [7.544, 2.742, 15.054], [7.994, 0.375, 11.565], [4.609, 7.704, 7.735], [1.841, 3.189, 10.917], [7.015, 4.092, 10.612], [1.841, 9.951, 9.859], [9.418, 9.768, 7.514], [4.836, 2.634, 14.245], [7.054, 5.403, 9.64], [3.199, 6.486, 17.729], [4.068, 5.43, 9.462], [3.86, 3.095, 8.04], [1.38, 1.75, 6.612], [6.755, 5.609, 5.159], [2.536, 3.798, 12.236], [4.635, 7.856, 9.347], [10.026, 8.776, 5.166], [5.055, 3.831, 5.9], [5.813, 4.241, 11.703], [8.442, 0.852, 10.059], [8.08, 2.36, 7.607], [3.827, 6.81, 10.271], [9.879, 4.679, 10.951], [2.308, 7.379, 10.423], [10.437, 7.407, 7.365], [8.405, 4.164, 11.459], [5.292, 5.45, 5.833], [2.692, 6.386, 6.184], [2.565, 0.765, 9.298], [8.342, 5.941, 8.793], [4.367, 6.487, 11.746], [9.658, 5.273, 9.45], [0.071, 2.704, 6.525], [8.96, 0.892, 5.548], [1.963, 4.089, 9.583], [10.288, 9.255, 13.104], [10.526, 5.921, 11.7], [1.285, 8.627, 10.524], [9.948, 10.167, 6.016], [8.339, 5.241, 7.352], [8.464, 3.611, 5.334], [7.502, 1.565, 8.919], [10.699, 10.019, 14.492], [0.118, 4.678, 16.674], [5.011, 4.32, 16.358], [4.161, 2.634, 6.518], [5.199, 0.071, 7.667], [8.218, 5.172, 5.733], [0.951, 0.298, 6.014], [2.693, 2.35, 5.846], [10.4, 7.28, 5.734], [2.547, 5.174, 7.277], [3.906, 0.121, 8.645], [10.352, 8.437, 9.803], [8.208, 7.57, 8.634], [5.4, 6.366, 7.2], [3.919, 6.022, 5.15], [6.625, 0.3, 8.375], [1.715, 1.569, 8.175], [2.578, 1.77, 10.582], [4.995, 1.237, 6.541], [9.597, 8.398, 8.364], [3.162, 4.442, 8.605], [3.12, 7.67, 7.078], [1.366, 6.71, 5.332], [5.486, 5.606, 12.513], [0.589, 0.744, 16.606], [1.995, 9.602, 22.398], [1.996, 6.104, 22.402], [0.698, 7.618, 16.84], [4.294, 4.51, 18.198], [1.994, 2.601, 22.398], [6.792, 9.603, 16.117], [8.425, 6.168, 18.478], [4.338, 0.791, 18.21], [2.687, 8.867, 15.097], [0.422, 2.618, 18.706], [7.144, 8.475, 14.438], [5.673, 0.816, 16.782], [4.4, 4.354, 20.388], [0.337, 2.46, 14.794], [9.65, 4.359, 20.387], [3.146, 7.852, 21.974], [5.574, 9.614, 18.792], [10.521, 9.621, 18.652], [9.654, 7.852, 20.389], [1.132, 8.899, 12.186], [3.142, 0.852, 21.971], [6.921, 0.854, 20.585], [1.404, 2.793, 16.669], [0.56, 9.602, 20.868], [5.811, 6.103, 20.873], [4.438, 7.964, 18.244], [9.709, 7.753, 18.256], [9.647, 0.858, 20.386], [1.675, 4.354, 20.584], [9.686, 9.606, 22.336], [9.684, 2.606, 22.338], [8.138, 0.4, 17.006], [9.688, 6.104, 22.344], [8.186, 2.428, 18.855], [0.374, 6.06, 18.831], [1.576, 9.389, 16.491], [9.274, 4.214, 18.348], [6.925, 4.355, 20.582], [5.604, 6.114, 18.647], [7.504, 4.334, 17.26], [4.268, 8.89, 12.763], [4.396, 0.853, 20.388], [7.247, 6.103, 22.401], [4.437, 9.604, 22.346], [8.123, 5.785, 15.241], [7.101, 2.329, 17.072], [8.392, 0.854, 21.97], [3.103, 9.499, 17.85], [4.437, 6.101, 22.342], [8.396, 7.853, 21.972], [1.68, 7.853, 20.582], [3.143, 4.351, 21.972], [7.244, 2.606, 22.399], [6.927, 7.852, 20.584], [5.807, 2.605, 20.872], [7.246, 9.602, 22.399], [9.643, 1.021, 18.227], [2.395, 4.196, 17.814], [5.808, 9.602, 20.873], [8.196, 8.168, 16.986], [6.171, 0.131, 14.423], [0.557, 2.604, 20.869], [2.694, 4.001, 15.113], [8.394, 4.354, 21.972], [1.671, 0.853, 20.582], [9.286, 3.914, 15.125], [0.559, 6.104, 20.872], [5.359, 2.668, 18.628], [7.109, 6.344, 16.969], [4.402, 7.859, 20.391], [4.434, 2.603, 22.34], [4.772, 5.279, 13.953], [9.344, 2.673, 16.812], [1.853, 6.578, 13.549], [0.248, 6.421, 13.111], [9.743, 7.725, 13.471], [5.972, 9.284, 13.087], [2.892, 8.059, 13.467], [2.971, 1.709, 17.168], [10.487, 4.99, 13.971], [6.42, 1.867, 13.829], [1.799, 4.689, 13.589], [5.652, 7.904, 16.658], [9.335, 10.222, 12.281], [8.049, 7.015, 13.853], [7.471, 1.666, 12.39], [0.178, 0.958, 15.06], [0.225, 3.271, 11.112], [1.496, 5.874, 17.357], [6.885, 9.706, 11.593]]}, "run_times": ["melt and quench of 2 cells with the learned potential PET-MAD, 64 runs (163 atoms): 2,956 to 6,486 s each on 4 vCPUs (AMD EPYC).", "r²SCAN relaxation, 128 runs (163 atoms): 114 to 1,093 s each on 16 vCPUs (AMD EPYC, Intel Xeon).", "HSE06 single point, 4 runs (163 atoms): 380 to 1,127 s each on 16 vCPUs (AMD EPYC, Intel Xeon)."]}